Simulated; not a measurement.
{"formula": "Ta2O5", "space_group": "Cm", "property": "Seebeck coefficient against doping and temperature", "of": {"carriers": "holes"}, "method": {"name": "Boltzmann equation at a constant relaxation time, on HSE06's bands with spin–orbit coupling, as our own script fitted them to its levels and r²SCAN's", "program": "The DFT code and BoltzTraP2 26.3.1", "known_error": "In our only tests with gaps over 1 eV in r²SCAN, on three oxides and TiCoSb, whose gaps reach 2.2 eV, it fell short of all 14 measured coefficients, typically by a third."}, "notes": ["BoltzTraP2 interpolated the bands from 205 k-points that symmetry leaves distinct, and misses further points near the edges by about 1 meV.", "Each mass is that of one parabolic band with as many holes and the same conductivity or Seebeck coefficient.", "The values without an axis are for grains of all orientations side by side. In so low a symmetry the axes are the conductivity's principal ones, which are found anew at each doping and temperature.", "While one sign of carrier conducts, the coefficient depends on how the relaxation time changes with energy, and not on its length. The second set of values has scattering in proportion to the density of states, which in doped crystals missed measurements by more, nearly always falling short, and sometimes had the wrong sign.", "Doping only moves the Fermi level in the static crystal's bands, which is crude at 10²¹ per cm³. Phonon drag and polarons are left out, and whether the crystal can be so doped or so heated isn't calculated.", "The remaining notes are on the crystal's structure and ground state.", "In a wide-gap oxide of Ti, V, Nb, Ta, Mo or W, the gap in r²SCAN is typically 0 to 15% below the measured edge of absorption, by our tests."], "caution": "Some of these results are doubtful; see the notes after them.", "structure": {"cell": {"a": 12.646, "b": 6.989, "c": 7.149, "beta": 121.84}, "sites": [["Ta", "2a", 0, 0, 0], ["Ta", "2a", 0.0483, 0, 0.5536], ["Ta", "2a", 0.4796, 0, 0.4523], ["Ta", "2a", 0.5438, 0, 0.0457], ["Ta", "4b", 0.2739, 0.2641, 0.0405], ["O", "2a", 0.0739, 0, 0.3191], ["O", "2a", 0.3158, 0, 0.161], ["O", "2a", 0.5091, 0, 0.7393], ["O", "2a", 0.5946, 0, 0.3662], ["O", "2a", 0.7285, 0, 0.1449], ["O", "2a", 0.8262, 0, 0.9457], ["O", "2a", 0.9562, 0, 0.7042], ["O", "4b", 0.1249, 0.208, 0.0603], ["O", "4b", 0.165, 0.1949, 0.737], ["O", "4b", 0.4238, 0.2005, 0.9943], ["O", "4b", 0.4255, 0.269, 0.3751]], "relaxed_in": "r²SCAN", "starting_structure": "a calculated one from the Materials Project"}, "values": {"net_doping_per_cm3": [1e+18, 1e+19, 1e+20, 1e+21], "seebeck_coefficient_microvolt_per_K": {"300 K": [703, 505, 310, 136], "600 K": [791, 593, 395, 203], "900 K": [836, 637, 439, 244]}, "seebeck_coefficient_with_scattering_by_density_of_states_microvolt_per_K": {"300 K": [621, 423, 230, 79], "600 K": [729, 531, 334, 151], "900 K": [787, 589, 391, 200]}, "seebeck_coefficient_by_axis_microvolt_per_K": {"best conducting": {"300 K": [718, 520, 325, 145], "600 K": [802, 603, 405, 212], "900 K": [845, 647, 449, 253]}, "second": {"300 K": [683, 485, 290, 116], "600 K": [767, 568, 371, 179], "900 K": [812, 614, 416, 220]}, "third": {"300 K": [687, 489, 296, 134], "600 K": [786, 588, 390, 200], "900 K": [828, 630, 432, 236]}}, "conductivity_over_relaxation_time_1e18_per_ohm_m_s": {"300 K": [0.0092, 0.092, 0.9, 7.6], "600 K": [0.0065, 0.065, 0.64, 5.8], "900 K": [0.0051, 0.051, 0.5, 4.7]}, "conductivity_over_relaxation_time_by_axis_1e18_per_ohm_m_s": {"best conducting": {"300 K": [0.015, 0.15, 1.5, 14], "600 K": [0.012, 0.12, 1.2, 11], "900 K": [0.0095, 0.095, 0.95, 9.1]}, "second": {"300 K": [0.0074, 0.074, 0.72, 5.4], "600 K": [0.0044, 0.043, 0.43, 3.7], "900 K": [0.003, 0.03, 0.3, 2.7]}, "third": {"300 K": [0.0052, 0.052, 0.5, 3.9], "600 K": [0.0034, 0.034, 0.34, 3.0], "900 K": [0.0026, 0.026, 0.26, 2.4]}}, "fermi_level_below_the_valence_band_top_eV": {"300 K": [-0.14, -0.08, -0.02, 0.05], "600 K": [-0.36, -0.24, -0.12, 0.01], "900 K": [-0.59, -0.41, -0.23, -0.05]}, "conductivity_mass_in_electron_masses": {"300 K": [3.1, 3.1, 3.1, 3.7], "600 K": [4.4, 4.4, 4.4, 4.8], "900 K": [5.6, 5.6, 5.6, 5.9]}, "seebeck_mass_in_electron_masses": {"300 K": [5.1, 5.1, 5.1, 5.3], "600 K": [5.0, 5.0, 5.0, 4.9], "900 K": [4.7, 4.7, 4.7, 4.6]}, "highest_power_factor_over_relaxation_time_1e10_W_per_m_K2_s": {"300 K": 15, "600 K": 24, "900 K": 28}, "doping_at_that_power_factor_per_cm3": {"300 K": 7e+20, "600 K": 1e+21, "900 K": 1e+21}, "seebeck_coefficient_at_that_power_factor_microvolt_per_K": {"300 K": 160, "600 K": 203, "900 K": 244}, "gap_of_these_bands_eV": 4.64}, "ground_state": {"method": "r²SCAN", "program": "dft", "energy_above_hull_meV_per_atom": 56, "magnetic_order": "none"}, "notes_on_the_results": {"notes": ["The bands are r²SCAN's, corrected by a fit to HSE06's own levels at 37 k-points. Near the edges the fit misses a point that is left out of it by about 5 meV, on average.", "The bands have a gap of 4.64 eV, against a gap of 3.56 eV in r²SCAN with spin–orbit coupling.", "Within 0.3 eV of their top, the valence bands have maxima at a point near k = (0.69, 0, −0.7) (2 valleys), at the zone-boundary point k = (0, 0, 0.5) (one valley, in one spin–orbit branch, 0.09 eV lower), at a point near k = (0, 0.22, 0.5) (one valley, 0.13 eV lower), at a point near k = (0.58, 0, −0.47) (2 valleys, 0.20 eV lower) and further off at other points. Here k is in the reciprocal axes of the conventional cell. Valleys with a barrier of under 15 meV between them count as one. Where the coupling parts the spins, a valley that is named for a point may lie beside it.", "The highest power factor is sought among the dopings of 10¹⁷ to 10²¹ per cm³ that give the coefficient the carriers' own sign, and leave the Fermi level within 0.5 eV of the gap. At 600 and 900 K it is still rising at one of those limits.", "The remaining notes are on the crystal's structure and ground state.", "The crystal lies 56 meV per atom above another structure of this formula, one built by analogy with a form of Nb₂O₅, in space group C2/c.", "Another structure of this formula, one from the Materials Project in space group C2/m, lies 42 meV per atom below the crystal."]}, "run_times": {"this_property": ["r²SCAN+SOC single point with band energies, 6 runs (21 atoms, 48 k-points): from 34 s (bands at 7 k-points) to 2.6 min (bands at 64 k-points) on 16 vCPUs (Intel Xeon), summing to 8.1 min.", "Gaussian-process model of a hybrid's correction to the bands, 3 runs: 1 to 3 s each on 4 vCPUs (AMD EPYC), summing to 7 s.", "HSE06+SOC single point with band energies, 3 runs (21 atoms, 16 k-points, light settings): from 2.1 min (bands at 9 k-points) to 3.4 min (bands at 12 k-points) on 32 vCPUs (Intel Xeon), summing to 8.4 min.", "BoltzTraP2, band interpolation and Boltzmann transport (21 atoms, 34 bands, 205 irreducible k-points): 11 s on 4 vCPUs (AMD EPYC).", "BoltzTraP2, band interpolation and search for valleys (21 atoms, 34 bands, 205 irreducible k-points): 4 s on 4 vCPUs (AMD EPYC).", "Together these used 6.7 vCPU-hours."]}}